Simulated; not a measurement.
{"formula": "Ba4PdRe2O12", "space_group": "C2/m", "property": "band gap", "method": {"name": "HSE06, without phonons or spin–orbit coupling, but for the values that name the coupling", "program": "dft", "known_error": "We have no test on such crystals, and in our tests on nine compounds of Pd, Pt or Ir without moments, none an oxide, fluoride or chloride, HSE06 missed the measured gap by 0.3 eV on average, either way."}, "notes": ["If this gap lies between the filled and the empty d levels of Pd, excitations within that shell can absorb light far below it.", "The change that spin–orbit coupling makes to the gap is from HSE06 made self-consistent with it.", "Coordinates of k are in the reciprocal axes of the conventional cell."], "structure": {"cell": {"a": 10.355, "b": 5.59, "c": 9.858, "beta": 105.88}, "sites": [["Ba", "4i", 0.1379, 0, 0.3949], ["Ba", "4i", 0.275, 0, 0.8616], ["Pd", "2a", 0, 0, 0], ["Re", "4i", 0.4417, 0, 0.2641], ["O", "4i", 0.2789, 0, 0.1282], ["O", "4i", 0.3787, 0, 0.6321], ["O", "8j", 0.0011, 0.2508, 0.1495], ["O", "8j", 0.1097, 0.2635, 0.6361]], "relaxed_in": "r²SCAN", "starting_structure": "a guess, made by putting other elements into another crystal's structure, and relaxing or resizing it with learned potentials"}, "values": {"band_gap_eV": 2.51, "gap_type": "direct", "valence_top_at": "zone-boundary point k = (1, 0, 0)", "conduction_bottom_at": "zone-boundary point k = (1, 0, 0)", "least_direct_gap_eV": 2.51, "band_gap_with_spin_orbit_eV": 2.44, "least_direct_gap_with_spin_orbit_eV": 2.44}, "ground_state": {"method": "r²SCAN", "program": "dft", "energy_above_hull_meV_per_atom": 0, "band_gap_eV": 1.45, "band_gap_with_spin_orbit_eV": 1.38, "magnetic_order": "none"}, "run_times": {"this_property": ["HSE06 single point with band energies, 2 runs (19 atoms): 14 s (15 k-points, bands at 1 k-point) and 80 s (64 k-points, bands at 4 k-points) on 16 vCPUs (Intel Xeon).", "HSE06+SOC single point with band energies (19 atoms, 15 k-points, bands at 1 k-point): 1.7 min on 16 vCPUs (Intel Xeon).", "Together these used 52 vCPU-minutes."]}}